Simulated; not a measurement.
{"formula": "ScNi5As", "space_group": "P4/mmm", "property": "band gap", "method": {"name": "HSE06, without phonons or spin–orbit coupling", "program": "dft", "known_error": "In our tests HSE06 closed several narrow gaps, of up to 0.3 eV, and an optical one of 0.75 eV. A zero can also be false where the real crystal has a lower symmetry."}, "values": {"band_gap_eV": 0.0}, "structure": {"cell": {"a": 3.698, "c": 6.509}, "sites": [["Sc", "1a", 0, 0, 0], ["Ni", "1c", 0.5, 0.5, 0], ["Ni", "4i", 0, 0.5, 0.284], ["As", "1d", 0.5, 0.5, 0.5]], "relaxed_in": "r²SCAN", "starting_structure": "a calculated one from the Alexandria database"}, "ground_state": {"method": "r²SCAN", "program": "dft", "energy_above_hull_meV_per_atom": 135, "band_gap_eV": 0.0, "magnetic_order": "none"}, "run_times": {"this_property": ["HSE06 single point with band energies (7 atoms, 216 k-points, bands at 6 k-points): 21 s on 16 vCPUs (AMD EPYC)."]}}